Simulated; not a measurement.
{"reaction": "[Sn(H₂O)₅]²⁺ + C₁₀H₁₂N₂O₈⁴⁻ ⇌ [Sn(C₁₀H₁₂N₂O₈)]²⁻ + 5 H₂O", "what": "Binding of C₁₀H₁₂N₂O₈⁴⁻, to give Sn(II) with 1 × ethylenediaminetetraacetate, at a net charge of −2", "ligand": {"name": "ethylenediaminetetraacetate", "as_a_neutral_molecule": "C₁₀H₁₆N₂O₈", "SMILES_without_its_movable_protons,_and_with_its_donors_numbered": "[O-:3]C(=[O:7])C[N:1](CC([O-:4])=[O:8])CC[N:2](CC([O-:5])=[O:9])CC([O-:6])=[O:10]"}, "about": "An equilibrium in water at 25 °C and infinite dilution, of the sort that decides what wet etches, cleans and polishes dissolve and keep in solution. A complex here has one central atom, and is given in its lowest form found, with whatever number of bound waters that has. Ions and ligands are crossed to fill series, so many of these species would really precipitate, polymerise or react further, or form too slowly to be seen, and none of that is considered.", "series": ["Binding of C₁₀H₁₂N₂O₈⁴⁻, to give M(II) with 1 × ethylenediaminetetraacetate, at a net charge of −2", "Binding of L, with a charge of −4, to give Sn(II) with 1 × L, at a net charge of −2", "Binding of C₁₀H₁₂N₂O₈⁴⁻, to give Sn(II) with n × ethylenediaminetetraacetate, at a net charge of +2 − 4n"], "method": {"solvent": "There are two models of the water, both inside a continuum. The fuller one gives each solute 12 explicit outer waters, beyond any that are bound to its centre. The other has no outer waters. The continuum has no hydrogen bonds, and hydrates small or highly charged ions too weakly, so without outer waters a reaction that neutralises charge is often too favourable by many powers of ten.", "structures": "The learned potential OrbMol-v2, with a cheap continuum and corrections from DFT, searched the number of bound waters, the donors, the protons' places, the shape and the conformation. The lowest forms were then relaxed in B3LYP-D4 by PySCF, in C-PCM water with SMD's radii, with def2-SVP on H to F, def2-TZVP on heavier atoms (less the main groups' f functions), and diffuse functions on N, chalcogens and halogens. They were ranked by their free energy in ωB97M-V, the main method, less 8 kJ/mol for each bound water, which is our estimate of its gain from outer waters. The lowest was given outer waters, as were any close second and any likely form with one or two more bound waters, which may last only among outer ones. The lowest of those was then taken, by that method and the potential's vibrations, or by DFT's own where those were in doubt. It's used in every method. The model with no outer waters uses the form from which that cluster was begun, which needn't be its own lowest. Except under its clusters, a species is described below as it is with no outer waters.", "outer_waters": "The learned potential searched about 250 arrangements of the outer waters on that form, and B3LYP-D4 relaxed the whole of the likeliest cluster in which the solute keeps its protons and ligands. Its vibrations are from one-sided differences of DFT's forces, less the potential's estimate of their anharmonic error. A solute X has the chemical potential of X(H₂O)₁₂, less that of (H₂O)₁₂ at a twelfth of the liquid's concentration. One minimum so stands for the liquid's many arrangements. Bound waters may come off as it relaxes, which leaves more than 12 outer ones, and those further ones are subtracted at water's own chemical potential. The solute's conformation isn't searched again among the waters, so it may keep an inner hydrogen bond that they would really open. A free ligand, or an ion with only water's ligands, usually has the mean of two or three independent searches. Any CCSD(T) value with outer waters is ωB97M-V's, plus what CCSD(T) changes in the reaction without them, in which each proton is for this counted as H₃O⁺ less H₂O. There is none if a species has another form among the waters.", "free_energies": "All methods share the terms for nuclear motion: a rigid rotor with B3LYP-D4's unscaled harmonic vibrations, from differences of its forces, with Grimme's free-rotor entropy for modes under about 100 cm⁻¹. Small imaginary wavenumbers, which waters' nearly free turns often give, count as real. The terms include the spin's multiplicity and the symmetry number, which for a complex and its clusters is that of its donors on the nearest ideal polyhedron, halved if it's chiral and its ligand isn't. A linear complex has the whole molecule's, if that is larger. Other forms, conformers and orbital degeneracy aren't counted. Solutes are at 1 mol/L, and water is the pure liquid.", "further_searches": "The outer waters of [Sn(H₂O)₅]²⁺ were searched three more times than usual, since its first result was in doubt, and it has the mean of the clusters that are given below.", "energies": "Final energies are single points by PySCF, in the def2-TZVPD basis with density fitting, in SMD's continuum of water at 25 °C, with SMD18's radii for Br and I and at least 2 Å for each metal. Elements past Kr have def2's scalar-relativistic core potentials, and there is no other relativity, no spin–orbit coupling and no counterpoise correction. The second continuum is C-PCM, with 1.2 times the van der Waals radii (1.32 Å for H, and at least 2.4 Å for metals) and no surface tensions. The values in a vacuum are on the same structures. There most ions with two or more negative charges don't bind their last electrons, which only the basis holds in.", "water": "With outer waters, a water molecule's chemical potential is the step from (H₂O)₁₂ to (H₂O)₁₃, by the means of about 16 searches of each. Without them, it's that of one molecule in the continuum, at 55.34 mol/L.", "properties": "Charges, spins and Wiberg's bond orders are of ωB97M-V's orbitals in SMD, in intrinsic atomic orbitals that are built on the free atoms' Hartree–Fock orbitals. The frontier levels are that calculation's too, where the lowest empty one is often a diffuse state, and the dipole is about the centre of mass.", "tests": "Of 464 species that were searched again with twice the starts, 13 came out over 14 kJ/mol lower with outer waters, which is 2.5 powers of ten in a constant, and 13 as much higher. The largest fall was 25 kJ/mol. Of 925 searches of outer waters on ions that had several, 1 ended over 25 kJ/mol above their middle one, or the lower of two. Such a stray is left out, but wouldn't be noticed in a complex with a ligand, which nearly always has only one. In 189 reactions with no outer waters, ωB97M-V/def2-QZVPPD was 2.9 kJ/mol from the main method on average (4.2% of their free energies' mean size). In 189 reactions with no outer waters, ωB97M-V by Psi4 was 0.9 kJ/mol from the main method on average (1.3% of their free energies' mean size).", "runs": "The runs below include those on rival forms, whose warnings needn't apply to the forms that are used."}, "results": [{"model": "with 12 outer waters", "equation": "[Sn(H₂O)₅]²⁺ + C₁₀H₁₂N₂O₈⁴⁻ ⇌ [Sn(C₁₀H₁₂N₂O₈)]²⁻ + 5 H₂O", "known_error": "Against 553 binding constants that were measured, or follow from measured constants, ωB97M-V's values with 12 outer waters were 2.5 powers of ten off on average (50% of their mean size), with a mean error of +1.8. The other methods' average misses were: PBE0-D3(BJ) 3.3, r²SCAN-D4 2.9, CCSD(T) 2.5 (on 131). Between like-charged cases that differ only in the ion or the ligand, the 2741 changes were off by 67% of their measured mean size, and 92% of the 1754 of a power of ten or more had the right sign. Within one oxidation state, the 2708 changes were off by 67% of their measured mean size, and 92% of the 1736 of a power of ten or more had the right sign. The check of ωB97M-V, whose marks were 2 powers of ten, 50% and 85%, was missed. For the 80 with a ligand that we class, like this one, as binding by three or more donors, the mean error was +6.2, with a standard deviation of 4.0. For the 20 with this case's charges, the mean error was +9.3, with a standard deviation of 4.6. For the 15 with this ion, the mean error was +0.1, with a standard deviation of 3.9. For the 21 with this ligand, the mean error was +11.7, with a standard deviation of 2.4.", "scatter": "Independent searches of one solute's outer waters scatter by about 6 kJ/mol, which here is a standard deviation of about 1.3 in the value.", "log₁₀ K of binding": {"ωB97M-V": 31.9, "PBE0-D3(BJ)": 34.1, "r²SCAN-D4": 33.8}, "agreement": "The 3 methods agree in sign, and span 2.2, or 7% of ωB97M-V's value. They share the structures and the model of the water, whose errors aren't in that spread."}, {"model": "with no outer waters", "equation": "[Sn(H₂O)₅]²⁺ + C₁₀H₁₂N₂O₈⁴⁻ ⇌ [Sn(C₁₀H₁₂N₂O₈)]²⁻ + 5 H₂O", "known_error": "Against 553 binding constants that were measured, or follow from measured constants, ωB97M-V's values with no outer waters were 9.3 powers of ten off on average (185% of their mean size), with a mean error of +9.3. The other methods' average misses were: PBE0-D3(BJ) 10.0, r²SCAN-D4 10.1, LC-ωPBE-D3(BJ) 10.4, CCSD(T) 9.1 (on 188). Between like-charged cases that differ only in the ion or the ligand, the 2741 changes were off by 121% of their measured mean size, and 93% of the 1754 of a power of ten or more had the right sign. Within one oxidation state, the 2708 changes were off by 120% of their measured mean size, and 93% of the 1736 of a power of ten or more had the right sign. The check of ωB97M-V, whose marks were 2 powers of ten, 50% and 85%, was missed. For the 80 with a ligand that we class, like this one, as binding by three or more donors, the mean error was +16.8, with a standard deviation of 9.9. For the 20 with this case's charges, the mean error was +22.1, with a standard deviation of 4.2. For the 15 with this ion, the mean error was +10.8, with a standard deviation of 7.8. For the 21 with this ligand, the mean error was +27.0, with a standard deviation of 9.8.", "log₁₀ K of binding": {"ωB97M-V": 46.3, "PBE0-D3(BJ)": 46.8, "r²SCAN-D4": 46.6, "LC-ωPBE-D3(BJ)": 49.2}, "agreement": "The 4 methods agree in sign, and span 2.9, or 6% of ωB97M-V's value. They share the structures and the model of the water, whose errors aren't in that spread.", "in_another_continuum": {"ωB97M-V in C-PCM": 61.3}}], "free_energy's_parts_kJ_per_mol": {"ωB97M-V energy in a vacuum": -2589.5, "ωB97M-V SMD solvation": 2389.2, "B3LYP-D4 nuclear motion, with spin and symmetry": -63.8, "total with no outer waters": -264.1, "ωB97M-V change to the model with outer waters": 82.1, "total with 12 outer waters": -182.0}, "species": [{"species": "[Sn(H₂O)₅]²⁺", "spin": "singlet", "coordination_number": 5, "shape": "irregular, and nearest to square pyramidal", "bonds_to_the_centre": [{"donor": "H₂O", "B3LYP-D4_lengths_Å": [2.319, 2.481, 2.482, 2.491, 2.507], "ωB97M-V_bond_orders": [0.33, 0.26, 0.25, 0.25, 0.25]}], "ωB97M-V_charges_e": {"Sn": 1.26, "H₂O, on average": 0.15}, "most_positive_proton": {"on": "O", "ωB97M-V_charge_e": 0.44, "B3LYP-D4_bond_length_Å": 0.973}, "ωB97M-V_levels_eV": {"highest filled": -10.221, "lowest empty": 0.489}, "ωB97M-V_dipole_D": 5.11, "ωB97M-V_SMD_solvation_energy_kJ_per_mol": -917.5, "B3LYP-D4_zero_point_energy_kJ_per_mol": 315.7, "symmetry_number": 4, "searched": {"relaxations by the learned potential": 264, "constitutions ranked by DFT": 10, "forms that DFT began to relax": 6}, "other_forms": [{"form": "[Sn(H₂O)₆]²⁺", "spin": "singlet", "shape": "pentagonal pyramidal", "donors": {"H₂O": 6}, "free_energy_above_it_with_no_outer_waters_kJ_per_mol": {"ωB97M-V": 6.6, "PBE0-D3(BJ)": 8.4, "r²SCAN-D4": 5.4, "LC-ωPBE-D3(BJ)": 10.0}}, {"form": "[Sn(H₂O)₄]²⁺", "spin": "singlet", "shape": "seesaw", "donors": {"H₂O": 4}, "free_energy_above_it_with_no_outer_waters_kJ_per_mol": {"ωB97M-V": 3.4, "PBE0-D3(BJ)": 4.0, "r²SCAN-D4": 6.8, "LC-ωPBE-D3(BJ)": -0.4}}], "forms_compared_with_outer_waters": {"about": "Each is from its own search, and as DFT left it. Their free energies are by ωB97M-V and the learned potential's vibrations, and are unsure by about 10 kJ/mol. ", "forms": [{"form": "[Sn(H₂O)₅]²⁺", "spin": "singlet", "shape": "square pyramidal", "donors": {"H₂O": 5}, "free_energy_kJ_per_mol": 0}, {"form": "[Sn(H₂O)₆]²⁺", "spin": "singlet", "shape": "pentagonal pyramidal", "donors": {"H₂O": 6}}]}, "its_clusters_with_outer_waters": [{"hydrogen_bonds_given_to_the_outer_waters": 8, "hydrogen_bonds_taken_from_them": 2, "ωB97M-V_charge_on_them_e": 0.56, "B3LYP-D4_bonds_to_the_centre_Å": {"H₂O": [2.218, 2.295, 2.387, 2.653, 2.821]}, "ωB97M-V_chemical_potential_less_that_with_no_outer_waters_kJ_per_mol": -32.2}, {"hydrogen_bonds_given_to_the_outer_waters": 9, "hydrogen_bonds_taken_from_them": 3, "ωB97M-V_charge_on_them_e": 0.55, "B3LYP-D4_bonds_to_the_centre_Å": {"H₂O": [2.281, 2.332, 2.442, 2.587, 2.758]}, "ωB97M-V_chemical_potential_less_that_with_no_outer_waters_kJ_per_mol": -6.0}, {"hydrogen_bonds_given_to_the_outer_waters": 9, "hydrogen_bonds_taken_from_them": 2, "ωB97M-V_charge_on_them_e": 0.58, "B3LYP-D4_bonds_to_the_centre_Å": {"H₂O": [2.224, 2.322, 2.39, 2.698, 2.752]}, "ωB97M-V_chemical_potential_less_that_with_no_outer_waters_kJ_per_mol": -17.1}, {"hydrogen_bonds_given_to_the_outer_waters": 10, "hydrogen_bonds_taken_from_them": 2, "ωB97M-V_charge_on_them_e": 0.6, "B3LYP-D4_bonds_to_the_centre_Å": {"H₂O": [2.259, 2.321, 2.441, 2.565, 2.777]}, "ωB97M-V_chemical_potential_less_that_with_no_outer_waters_kJ_per_mol": -20.9}, {"hydrogen_bonds_given_to_the_outer_waters": 10, "hydrogen_bonds_taken_from_them": 2, "ωB97M-V_charge_on_them_e": 0.63, "B3LYP-D4_bonds_to_the_centre_Å": {"H₂O": [2.229, 2.364, 2.514, 2.525, 2.742]}, "ωB97M-V_chemical_potential_less_that_with_no_outer_waters_kJ_per_mol": -21.6}]}, {"species": "C₁₀H₁₂N₂O₈⁴⁻", "spin": "singlet", "ωB97M-V_most_negative_donor's_charge_e": -0.8, "ωB97M-V_levels_eV": {"highest filled": -7.867, "lowest empty": 1.064}, "ωB97M-V_dipole_D": 9.21, "ωB97M-V_SMD_solvation_energy_kJ_per_mol": -2376.1, "B3LYP-D4_zero_point_energy_kJ_per_mol": 605.6, "symmetry_number": 1, "searched": {"relaxations by the learned potential": 352, "constitutions ranked by DFT": 1, "forms that DFT began to relax": 5}, "its_clusters_with_outer_waters": [{"hydrogen_bonds_given_to_the_outer_waters": 0, "hydrogen_bonds_taken_from_them": 13, "ωB97M-V_charge_on_them_e": -1.1, "ωB97M-V_chemical_potential_less_that_with_no_outer_waters_kJ_per_mol": -44.9}, {"hydrogen_bonds_given_to_the_outer_waters": 0, "hydrogen_bonds_taken_from_them": 13, "ωB97M-V_charge_on_them_e": -1.1, "ωB97M-V_chemical_potential_less_that_with_no_outer_waters_kJ_per_mol": -43.7}, {"hydrogen_bonds_given_to_the_outer_waters": 0, "hydrogen_bonds_taken_from_them": 13, "ωB97M-V_charge_on_them_e": -1.13, "ωB97M-V_chemical_potential_less_that_with_no_outer_waters_kJ_per_mol": -47.0}]}, {"species": "[Sn(C₁₀H₁₂N₂O₈)]²⁻", "spin": "singlet", "coordination_number": 6, "shape": "irregular, and nearest to trigonal prismatic", "opposite_each_other": ["carboxyl O of C₁₀H₁₂N₂O₈ and carboxyl O of C₁₀H₁₂N₂O₈", "carboxyl O of C₁₀H₁₂N₂O₈ and carboxyl O of C₁₀H₁₂N₂O₈"], "bonds_to_the_centre": [{"donor": "carboxyl O of C₁₀H₁₂N₂O₈", "B3LYP-D4_lengths_Å": [2.434, 2.437, 2.624, 2.626], "ωB97M-V_bond_orders": [0.28, 0.27, 0.19, 0.19]}, {"donor": "amine N of C₁₀H₁₂N₂O₈", "B3LYP-D4_lengths_Å": [2.491, 2.492], "ωB97M-V_bond_orders": [0.31, 0.31]}], "ωB97M-V_charges_e": {"Sn": 0.98, "C₁₀H₁₂N₂O₈": -2.97}, "ωB97M-V_levels_eV": {"highest filled": -8.214, "lowest empty": 0.89}, "ωB97M-V_dipole_D": 12.49, "ωB97M-V_SMD_solvation_energy_kJ_per_mol": -750.4, "B3LYP-D4_zero_point_energy_kJ_per_mol": 619.5, "symmetry_number": 2, "searched": {"relaxations by the learned potential": 396, "constitutions ranked by DFT": 32, "forms that DFT began to relax": 9}, "B3LYP-D4_harmonic_wavenumbers_cm⁻¹": "33 48 59 63 68 76 88 100 104 116 132 144 155 181 192 205 239 256 283 334 349 353 354 425 426 440 505 535 547 579 595 598 627 652 709 714 734 737 837 868 927 932 934 936 975 980 992 1014 1019 1054 1074 1113 1128 1138 1199 1266 1268 1280 1286 1301 1311 1350 1351 1356 1356 1388 1406 1409 1415 1418 1433 1439 1444 1451 1453 1458 1469 1588 1592 1604 1613 3042 3043 3044 3047 3047 3050 3112 3112 3118 3118 3122 3135", "B3LYP-D4_atoms_Å": "Sn 0.000 0.000 0.000; O 1.524 2.130 0.164; C 2.182 2.411 -0.880; O 3.179 3.171 -0.929; C 1.761 1.737 -2.191; N 0.403 1.169 -2.163; C -0.611 2.235 -2.230; C -2.004 1.755 -1.815; O -2.064 0.716 -1.080; O -2.989 2.426 -2.185; C 0.199 0.208 -3.273; C 0.804 -1.148 -2.972; N 0.226 -1.759 -1.751; C -1.082 -2.375 -2.028; C -1.915 -2.663 -0.774; O -1.596 -2.064 0.295; O -2.883 -3.449 -0.907; C 1.163 -2.750 -1.195; C 2.382 -2.107 -0.528; O 2.256 -0.902 -0.132; O 3.404 -2.806 -0.377; H 1.861 2.458 -3.021; H 2.485 0.930 -2.373; H -0.655 2.670 -3.243; H -0.334 3.043 -1.537; H -0.880 0.110 -3.448; H 0.638 0.608 -4.202; H 0.653 -1.818 -3.835; H 1.888 -1.053 -2.829; H -1.678 -1.690 -2.648; H -0.955 -3.307 -2.605; H 1.497 -3.454 -1.976; H 0.651 -3.339 -0.420", "its_clusters_with_outer_waters": [{"hydrogen_bonds_given_to_the_outer_waters": 0, "hydrogen_bonds_taken_from_them": 10, "ωB97M-V_charge_on_them_e": -0.7, "B3LYP-D4_bonds_to_the_centre_Å": {"carboxyl O of C₁₀H₁₂N₂O₈": [2.405, 2.491, 2.584, 2.665], "amine N of C₁₀H₁₂N₂O₈": [2.494, 2.501]}, "ωB97M-V_chemical_potential_less_that_with_no_outer_waters_kJ_per_mol": -27.8}], "the_first_cluster's_B3LYP-D4_atoms_Å": "Sn 0.000 0.000 0.000; O 0.682 2.535 0.462; C 1.371 3.031 -0.473; O 2.227 3.944 -0.333; C 1.193 2.458 -1.877; N 0.084 1.498 -2.001; C -1.211 2.197 -2.036; C -2.394 1.270 -1.777; O -2.158 0.147 -1.237; O -3.537 1.689 -2.082; C 0.241 0.660 -3.214; C 1.263 -0.442 -3.017; N 0.906 -1.346 -1.895; C -0.084 -2.352 -2.312; C -0.789 -3.041 -1.144; O -0.718 -2.483 -0.006; O -1.420 -4.093 -1.396; C 2.125 -1.992 -1.376; C 2.999 -1.021 -0.588; O 2.405 -0.043 -0.020; O 4.225 -1.238 -0.511; H 1.073 3.288 -2.594; H 2.137 1.957 -2.127; H -1.353 2.713 -3.000; H -1.233 2.964 -1.248; H -0.736 0.228 -3.463; H 0.542 1.288 -4.070; H 1.363 -1.022 -3.949; H 2.249 -0.008 -2.809; H -0.870 -1.859 -2.902; H 0.382 -3.113 -2.959; H 2.710 -2.441 -2.195; H 1.846 -2.801 -0.684; O -5.895 0.714 -1.093; H -6.510 0.658 -1.839; H -5.056 1.070 -1.478; O 4.573 2.987 0.926; H 3.775 3.380 0.512; H 4.208 2.298 1.533; O 4.661 1.992 -3.274; H 5.034 1.654 -2.416; H 5.405 1.976 -3.894; O -4.255 -1.541 -0.708; H -5.004 -0.909 -0.756; H -3.483 -0.972 -0.947; O -2.521 -0.052 3.011; H -2.954 -0.171 3.869; H -2.697 -0.894 2.523; O -3.942 4.113 -3.308; H -4.896 4.259 -3.237; H -3.788 3.244 -2.862; O -2.990 -5.118 0.636; H -2.410 -4.799 -0.098; H -3.147 -4.300 1.146; O 1.252 2.588 3.087; H 1.590 3.454 3.359; H 1.033 2.688 2.123; O 5.614 1.161 -0.873; H 5.153 0.321 -0.649; H 5.255 1.829 -0.239; O 3.394 0.944 2.374; H 2.641 1.473 2.725; H 3.051 0.555 1.536; O -2.956 -2.361 1.562; H -3.567 -2.059 0.846; H -2.099 -2.451 1.078; O 3.880 4.581 -2.483; H 3.272 4.378 -1.736; H 4.169 3.697 -2.802"}], "run_times": ["a search by a learned potential (OrbMol-v2, with a cheap continuum), with single points by B3LYP-D4 in C-PCM water in PySCF, 2 runs (3 to 19 atoms): 18 to 232 s each on 8 vCPUs (AMD EPYC).", "relaxation of the likeliest forms by B3LYP-D4 in C-PCM water, in PySCF, 2 runs (13 to 19 atoms): 118 to 466 s each on 8 vCPUs (AMD EPYC).", "a search by a learned potential (OrbMol-v2, with a cheap continuum), with single points and forces by B3LYP-D4 in C-PCM water in PySCF (19 atoms): 189 s on 8 vCPUs (AMD EPYC).", "relaxation of the likeliest forms by B3LYP-D4 in C-PCM water, in PySCF (3 atoms): 17 s on 4 vCPUs (AMD EPYC).", "vibrations by B3LYP-D4 in C-PCM water, in PySCF, 2 runs (3 to 13 atoms): 5 to 442 s each on 4 vCPUs (AMD EPYC).", "def2-TZVPD single points in PySCF, in four functionals in SMD water, and in ωB97M-V also in C-PCM and a vacuum, 5 runs (3 to 19 atoms): 11 to 294 s each on 4 vCPUs (AMD EPYC, Intel Xeon).", "vibrations by B3LYP-D4 in C-PCM water, in PySCF, 2 runs (16 to 19 atoms): 189 to 443 s each on 16 vCPUs (AMD EPYC).", "a search of outer waters by a learned potential (OrbMol-v2, with a cheap continuum), 11 runs (52 to 69 atoms): 580 to 1,738 s each on 32 vCPUs (AMD EPYC, Intel Xeon).", "relaxation with outer waters by B3LYP-D4 in C-PCM water, in PySCF, 7 runs (52 to 55 atoms): 406 to 1,214 s each on 16 vCPUs (AMD EPYC).", "def2-TZVPD single points in PySCF, in three functionals in SMD water, 7 runs (52 to 55 atoms): 682 to 1,086 s each on 16 vCPUs (AMD EPYC, Intel Xeon).", "vibrations with outer waters by B3LYP-D4 in C-PCM water, in PySCF, 30 runs (52 to 69 atoms): 1,207 to 4,818 s each on 32 vCPUs (AMD EPYC, Intel Xeon).", "a search by a learned potential (OrbMol-v2, with a cheap continuum), with single points by B3LYP-D4 in C-PCM water in PySCF (32 atoms): 749 s on 16 vCPUs (AMD EPYC).", "relaxation of the likeliest forms by B3LYP-D4 in C-PCM water, in PySCF, 2 runs (32 to 36 atoms): 1,430 to 1,535 s each on 16 vCPUs (AMD EPYC).", "def2-TZVPD single points in PySCF, in four functionals in SMD water, and in ωB97M-V also in C-PCM and a vacuum, 4 runs (32 atoms): 1,135 to 1,642 s each on 8 vCPUs (AMD EPYC).", "vibrations by B3LYP-D4 in C-PCM water, in PySCF, 2 runs (32 to 33 atoms): 958 to 1,639 s each on 32 vCPUs (AMD EPYC).", "relaxation with outer waters by B3LYP-D4 in C-PCM water, in PySCF, 4 runs (68 to 69 atoms): 1,056 to 1,301 s each on 32 vCPUs (AMD EPYC).", "def2-TZVPD single points in PySCF, in three functionals in SMD water, 4 runs (68 to 69 atoms): 1,332 to 1,913 s each on 60 vCPUs (AMD EPYC, Intel Xeon).", "a search by a learned potential (OrbMol-v2, with a cheap continuum), with single points and forces by B3LYP-D4 in C-PCM water in PySCF (45 atoms): 1,946 s on 16 vCPUs (AMD EPYC).", "def2-TZVPD single points in PySCF, in four functionals in SMD water, and in ωB97M-V also in C-PCM and a vacuum, 3 runs (33 atoms): 1,067 to 1,194 s each on 16 vCPUs (AMD EPYC, Intel Xeon)."]}